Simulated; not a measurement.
{"formula": "K2Na(CO3)(HCO3)·2H2O", "space_group": "Pnma", "property": "lattice thermal conductivity", "of": {"temperature_K": 300}, "method": {"name": "the phonons' Boltzmann equation with three-phonon, four-phonon and isotope scattering, and wave-like tunnelling between branches, on forces from r²SCAN+rVV10", "program": "The DFT code, phono3py 4.13 and FourPhonon 1.3, with our own scripts for the force constants", "known_error": "In our tests near 300 K, some in PBEsol, crystals that were too anharmonic for this method or had imaginary modes came out at 0.3 to 4 times the measured value."}, "notes": ["The crystal is taken as perfectly ordered, and any mixing of its elements on one kind of site, as in a solid solution, would usually lower the conductivity, and greatly if their masses differ widely.", "An element's sites are numbered in the order in which the structure lists them.", "Wavevectors q are in the reciprocal axes of the conventional cell.", "The remaining notes are on the crystal's structure and ground state.", "The gap in r²SCAN+rVV10 is typically 20 to 30% too narrow, by our tests."], "caution": "Some of these results are doubtful; see the notes after them.", "structure": {"cell": {"a": 9.144, "b": 7.772, "c": 11.396}, "sites": [["K", "8d", 0.1984, 0.0115, 0.1174], ["Na", "4c", 0.4667, 0.25, 0.8376], ["H", "4c", 0.4983, 0.25, 0.5346], ["H", "8d", 0.0388, 0.622, 0.703], ["H", "8d", 0.0966, 0.113, 0.3804], ["C", "4c", 0.1668, 0.25, 0.8572], ["C", "4c", 0.3415, 0.25, 0.3748], ["O", "4c", 0.0202, 0.25, 0.8739], ["O", "4c", 0.2085, 0.25, 0.7517], ["O", "4c", 0.234, 0.25, 0.4476], ["O", "4c", 0.249, 0.25, 0.9458], ["O", "4c", 0.32, 0.25, 0.2633], ["O", "4c", 0.4751, 0.25, 0.4127], ["O", "8d", 0.0241, 0.0414, 0.34]], "relaxed_in": "r²SCAN+rVV10", "starting_structure": "a calculated one from the Materials Project"}, "values": {"conductivity_W_per_m_K": null}, "ground_state": {"method": "r²SCAN+rVV10", "program": "dft", "energy_above_hull_meV_per_atom": 2, "magnetic_order": "none"}, "notes_on_the_results": {"notes": ["The conductivity isn't settled, since the calculation gives its phonons a mean width of 30.2% of their frequencies, counting none as over 100%, which is too wide for the method, whose limit is 8%. That width may be the method's error, since the crystal has stiff bonds, with phonons up to 3491 cm⁻¹, and where such bonds swing, as in a molecular ion, this method can overstate four-phonon scattering. Without four-phonon scattering, whose calculated rates are unsure once they are so high, the mean width would be 5.9%. The fitted force constants give no imaginary phonon.", "The solution itself came to 0.96 W/(m K), as a mean over directions. That and the figures below may be far off, and count as no values. In our tests, crystals that were too anharmonic mostly came out at 0.4 to 0.9 times their measured conductivities, but CuI at 4 times. The force constants were fitted to the forces in 36 randomly displaced supercells, with Born charges found by perturbation theory with r²SCAN.", "By direction, the solution came to 1.13 W/(m K) along a, 0.80 along b and 0.94 along c.", "The heat capacity is 2.09 MJ/(m³ K). In displacements as large as classical thermal motion's, the cubic forces are 16% of the harmonic ones. The strongest bonds set that figure, which says little of a loosely held atom. Over all the modes, most of which carry little heat, the phonons' widths are on average 30.2% of their frequencies, and would be 5.9% without four-phonon scattering. Four-phonon collisions make 52% of the scattering of those that carry the heat.", "Half of the heat is carried by phonons below 47 cm⁻¹, and nine tenths below 300, in a spectrum that reaches 3491 and whose widest gap runs from 2194 to 3350. Half is carried by free paths of over 0.85 nm, in modes that hold 1.2% of the heat capacity. Half is carried by phonons that are faster than 2.0 km/s, and half by those that live longer than 0.48 ps. These medians follow whichever modes still carry the heat, so more scattering can raise them.", "By frequency, in steps of 50 cm⁻¹ from zero, the shares of the heat are 55, 16, 7, 6, 3, 3 and 6%, with 4% above 350. By branch, counted from the lowest at each wavevector, the first 6 carry 14, 28, 12, 2, 4 and 0%, and the other 210 together 40%.", "These are the 8 modes with the largest shares of the heat on this mesh of 45 wavevectors, each with its number of equivalent wavevectors, its frequency, speed and lifetime, and their joint share: branch 2 at q = (1/3, 0, 0), ×2, 30 cm⁻¹, 2.6 km/s, 3.2 ps, 11.1%; branch 3 at q = (0, 1/5, 0), ×2, 42 cm⁻¹, 4.0 km/s, 1.7 ps, 8.3%; branch 2 at q = (0, 1/5, 0), ×2, 17 cm⁻¹, 2.1 km/s, 4.2 ps, 5.7%; branch 1 at q = (1/3, 1/5, 0), ×4, 34 cm⁻¹, 2.6 km/s, 0.81 ps, 4.0%; branch 2 at q = (0, 0, 1/3), ×2, 24 cm⁻¹, 2.0 km/s, 1.9 ps, 3.0%; branch 10 at q = (1/3, 0, 1/3), ×4, 73 cm⁻¹, 2.3 km/s, 0.60 ps, 2.3%; branch 1 at q = (1/3, 2/5, 0), ×4, 47 cm⁻¹, 2.4 km/s, 0.76 ps, 2.3%; branch 2 at q = (1/3, 2/5, 0), ×4, 50 cm⁻¹, 2.4 km/s, 0.56 ps, 1.7%. The modes nearest Γ also stand for the longer waves that the mesh misses, so their shares, and those of the lowest frequencies, depend on the mesh. The four-phonon rates are sampled at random, so the lifetime and share of a mode that is scattered mostly that way can be far off.", "It would be 26% higher without four-phonon scattering, the same with one isotope of each element, and the same by relaxation times, which treat every collision as resisting the flow. Tunnelling between modes gives 89% of it, or 0.85 W/(m K), which is left out of the shares of the heat above. Our own correction for the longest sound waves, which phono3py's mesh samples poorly, gives 2% of the conductivity. In grains of 100 nm, whose walls scatter every phonon, it is 0.95 W/(m K), or 99% as much. That includes 0.85 W/(m K) of tunnelling, which was calculated again with the walls' scattering added to the modes' widths. Of the heat in those grains, tunnelling aside, half is carried below 47 cm⁻¹ and nine tenths below 300, and the lowest three branches carry 53%. With tunnelling, the conductivity within such a grain is 1.13 W/(m K) along a, 0.80 along b and 0.94 along c. Tunnelling isn't calculated again for the mean values without four-phonon scattering and with one isotope of each element, but is held at 0.85 W/(m K).", "By the fitted force constants, the lowest optical mode at Γ is 45 cm⁻¹, moving the atoms mostly along b, with 57% of its kinetic energy on O (20% on O6 and 11% on O1) and 29% on K; and the lowest mode of the waves that double the cell, at q = (0, 0, 1/2), is 27 cm⁻¹, moving the atoms mostly along b, with 52% of its kinetic energy on O (12% on O7) and 30% on K. Under 40 cm⁻¹ the fit can be off by tens of cm⁻¹, and can hide a weak instability. A mode can be low because its atoms are heavy, so these shares needn't show which atom is held most loosely.", "At 300 K its phonons are strongly damped. Heat then also shifts their frequencies, which is left out, and can change the value by a third or more. The widths and the four-phonon share may be too high, and the conductivity too low, since the crystal has stiff bonds, with phonons up to 3491 cm⁻¹, and where such bonds swing, as in a molecular ion, this method can overstate four-phonon scattering. Hydrogen's zero-point motion is large, and its effect on the force constants is left out. In our test, r²SCAN gave LiH 1.5 times its measured conductivity, and NaH 3 times a pressed pellet's.", "A separate calculation of its harmonic spectrum, by frozen waves, found no imaginary mode at its own wavevectors."]}, "run_times": {"this_property": ["Drawing of randomly displaced supercells: 9 s on 4 vCPUs (AMD EPYC).", "r²SCAN+rVV10 single point, 40 runs: from 11 s (216 atoms, 2 k-points) to 67 s (360 atoms, 1 k-point) on 16 vCPUs, summing to 22 min.", "r²SCAN DFPT permittivity and Born charges with their ground state (72 atoms, 18 k-points, further k-points of its own for the field's response): 60 s on 16 vCPUs (Intel Xeon).", "phono3py and FourPhonon, phonon Boltzmann transport with three-phonon scattering and randomly sampled four-phonon processes, after a fit of force constants to given forces (72 atoms, 45 three-phonon q-points): 26 min on 16 vCPUs (AMD EPYC).", "Together these used 13 vCPU-hours."]}}